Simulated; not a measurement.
{"material": "PtIn₂ on AlGaAs₂(001)", "family": "metallic compounds on III–V and II–VI semiconductors", "design": {"semiconductor": "AlGaAs2", "face": "(001)", "contact": "PtIn2"}, "name": "PtIn₂ on AlGaAs₂(001)", "semiconductor": "AlGaAs2", "semiconductor_face": "(001)", "contact": "PtIn2", "contact_structure": "relaxed from COD 9009697", "contact_space_group": "Fm-3m", "spin": "none, so any magnetic order is left out", "terminating_element": null, "segregated_element": null, "method": "Periodic cells of alternating semiconductor and contact, each with two interfaces and its own orientation of the contact, which takes the strain. The learned potential PET-MAD chose each cell's endings and arrangement. Our DFT code then relaxed all but the semiconductor's middle in r²SCAN (with that build's own PAW datasets, at 570 eV). That build's own runs of the bulk crystals set its energies and levels against tables of the crystals' lattices, energies of formation and HSE06 band edges. Those tables and the comparison with measurements were made beforehand, with older builds of our DFT code. A barrier joins r²SCAN's Fermi level to the bulk's HSE06 band edges through the electrostatic potential in that middle, with spin–orbit coupling in the valence edge. It and the interface energy are means of the cell's two interfaces. The interface energy is against the bulk semiconductor and the strained contact, whose strain energy is the learned potential's, at the chemical potentials given, which are in the middle of any range that is left free, and against the pure element for any added atoms. That with no reservoir has each cell at the potentials that favour it least, of those that the two crystals allow with the difference between the two mixed elements held as given. A relaxation has settled once its forces are under 0.12 eV/Å and the next step promises under 0.03 eV, or once they are under 0.35 eV/Å and two steps have gained under 0.03 eV.", "check_against_measurements": {"summary": "This method failed its comparison with measurements on such contacts. Against 47 published barriers of cleanly laid contacts on III–V crystals, nearly all pure metals and two on an antimony-covered face, it was 0.30 eV off (root mean square), and 0.19 eV too low on average. The difference between two contacts on one crystal was 0.22 eV off, which is worse than the 0.17 eV of predicting none, though the difference between two semiconductors under one metal did beat that. These compounds, the ordered alloys and interface energies are unchecked. So these values are this method's, and aren't known to be a real contact's.", "properties": {}}, "notes": ["with one cell, the barrier is that of the arrangement found, and another search could give a different one", "arsenic's chemical potential is against its layers as r²SCAN relaxed them, which lie much further apart than in grey arsenic", "every interface is clean and at 0 K; the search lets the outer 3 to 4 Å of each crystal mix, which for a reactive metal can take up most or all of the contact, as that may be only 11 Å thick", "the search is short and can miss the lowest arrangement, and the barriers have no image lowering or band bending", "the k-mesh is shifted to leave out the zone's centre, so states at a band's very edge aren't sampled; a negative barrier means that the Fermi level lies in the band, and its size is rough", "VASP supplied the band edges' small steps from the k-mesh to the true extrema, and the spin–orbit shift", "the two mixed elements' chemical potentials differ as the energies of formation of AlAs and GaAs do, or as nearly as the contact allows", "AlGaAs₂ is an ordered crystal, which stands for the alloy with equal parts", "a parent compound's calculated gap is 0.2 to 0.4 eV too narrow, so this crystal's is probably narrower than the real alloy's"], "caution": "Some of these results are doubtful; see the notes after them.", "electron_barrier_eV": 1.02, "hole_barrier_eV": 0.72, "hse06_band_gap_eV": 1.74, "interface_energy_J_per_m2": 0.84, "interface_energy_with_no_reservoir_J_per_m2": 1.29, "values_are": "means over the cells", "cells_without_a_result": 0, "barrier_standard_error_eV": 0.14, "barrier_standard_error_is": "from the 0.14 eV by which such a contact's cells usually scatter", "chemical_potentials_against_the_elements_eV": {"Al": -0.79, "Ga": -0.45, "As": -0.45, "Pt": -0.91, "In": -0.46}, "cells": [{"contact_face": "(111)", "contact_strains_percent": [6.4, 2.4], "area_angstrom2": 96.7, "formula": "Al24As54Ga24In46Pt20", "electron_barrier_eV": 1.02, "hole_barrier_eV": 0.72, "interface_energy_J_per_m2": 0.84, "rough_electron_barriers_at_the_semiconductors_upper_and_lower_faces_from_the_field_in_its_middle_eV": [1.08, 0.96], "k_mesh": [4, 2, 1], "largest_force_eV_per_angstrom": 0.054, "relaxation_settled": true, "thickest_mixed_layer_angstrom": 0.0, "contact_atoms": 66, "contact_atoms_over_3.6_angstrom_from_the_semiconductors": 50, "structure_from_the_learned_potential": {"lattice_angstrom": [[-8.029, -0.0, 0.0], [-4.015, -12.044, 0.0], [-1.121, 1.581, 40.295]], "species": ["Pt", "Pt", "Pt", "Pt", "In", "In", "Pt", "In", "In", "In", "In", "In", "In", "In", "In", "In", "As", "As", "As", "As", "As", "As", "Al", "Al", "Al", "Al", "Al", "Al", "As", "As", "As", "As", "As", "As", "Ga", "Ga", "Ga", "Ga", "Ga", "Ga", "As", "As", "As", "As", "As", "As", "Al", "Al", "Al", "Al", "Al", "Al", "As", "As", "As", "As", "As", "As", "Ga", "Ga", "Ga", "Ga", "Ga", "Ga", "As", "As", "As", "As", "As", "As", "Al", "Al", "Al", "Al", "Al", "Al", "As", "As", "As", "As", "As", "As", "Ga", "Ga", "Ga", "Ga", "Ga", "Ga", "As", "As", "As", "As", "As", "As", "Al", "Al", "Al", "Al", "Al", "Al", "As", "As", "As", "As", "As", "As", "Ga", "Ga", "Ga", "Ga", "Ga", "Ga", "As", "As", "As", "As", "As", "As", "In", "In", "In", "In", "In", "Pt", "Pt", "Pt", "Pt", "Pt", "In", "In", "In", "In", "In", "In", "In", "In", "In", "In", "Pt", "Pt", "Pt", "Pt", "Pt", "In", "In", "In", "In", "In", "In", "In", "In", "In", "In", "Pt", "Pt", "Pt", "Pt", "Pt", "In", "In", "In", "In", "In", "In", "In", "In", "In", "In"], "cartesian_positions_angstrom": [[-4.126, -11.627, -15.709], [-8.147, -4.428, -15.727], [-4.15, -6.857, -15.627], [-8.162, -9.191, -15.609], [-2.743, -4.542, -15.216], [-6.747, -11.498, -15.188], [-4.148, -2.005, -15.275], [-6.814, -6.703, -15.056], [-10.826, -9.337, -15.053], [-6.864, -2.009, -14.974], [-8.046, -3.949, -13.075], [-0.017, -0.074, -13.064], [-8.074, -8.48, -13.03], [-4.066, -7.545, -13.038], [-4.106, -0.453, -12.924], [-4.106, -3.611, -12.929], [-6.041, -8.054, -11.382], [-10.06, -7.985, -11.388], [-2.006, -0.032, -11.355], [-1.998, -3.97, -11.357], [-10.099, -12.013, -11.326], [-6.092, -4.033, -11.324], [-5.995, -10.049, -9.952], [-10.008, -5.994, -9.951], [-10.056, -9.983, -9.938], [-6.042, -6.058, -9.933], [-6.058, -2.0, -9.912], [-1.974, -2.001, -9.898], [-4.007, -6.029, -8.553], [-8.023, -10.021, -8.555], [-4.019, -2.004, -8.538], [-4.014, -10.042, -8.514], [-8.03, -6.011, -8.51], [-8.028, -2.004, -8.473], [-8.032, -12.035, -7.111], [-4.018, -4.016, -7.11], [-4.012, -8.022, -7.097], [-8.027, -8.031, -7.095], [-12.04, -12.035, -7.066], [-8.026, -4.016, -7.065], [-10.034, -8.03, -5.673], [-2.017, -4.018, -5.67], [-6.019, -8.028, -5.673], [-6.011, -4.018, -5.665], [-10.025, -12.04, -5.666], [-6.031, -12.04, -5.671], [-10.037, -10.037, -4.256], [-2.007, -6.022, -4.256], [-6.022, -10.037, -4.256], [-6.022, -6.022, -4.256], [-6.022, -2.007, -4.256], [-2.007, -2.007, -4.256], [-8.029, -10.037, -2.844], [-8.029, -6.022, -2.844], [-4.015, -10.037, -2.844], [-4.015, -6.022, -2.844], [-4.015, -2.007, -2.844], [-8.029, -2.007, -2.844], [-8.029, -8.029, -1.422], [-8.029, -4.015, -1.422], [-4.015, -8.029, -1.422], [-4.015, -4.015, -1.422], [-8.029, -12.044, -1.422], [0.0, 0.0, -1.422], [-10.037, -8.029, -0.0], [-2.007, -4.015, -0.0], [-6.022, -8.029, -0.0], [-6.022, -4.015, -0.0], [-10.037, -12.044, -0.0], [-6.022, -12.044, -0.0], [-10.037, -10.037, 1.411], [-2.007, -6.022, 1.411], [-6.022, -10.037, 1.411], [-6.022, -6.022, 1.411], [-6.022, -2.007, 1.411], [-2.007, -2.007, 1.411], [-8.029, -10.037, 2.822], [-8.029, -6.022, 2.822], [-4.015, -10.037, 2.822], [-4.015, -6.022, 2.822], [-4.015, -2.007, 2.822], [-8.029, -2.007, 2.822], [-8.029, -8.029, 4.245], [-8.029, -4.015, 4.245], [-4.015, -8.029, 4.245], [-4.015, -4.015, 4.245], [-8.029, -12.044, 4.245], [0.0, 0.0, 4.245], [-10.045, -7.986, 5.637], [-2.007, -4.017, 5.699], [-6.012, -8.013, 5.687], [-6.021, -4.019, 5.699], [-10.044, -12.096, 5.637], [-6.012, -12.067, 5.687], [-10.063, -10.042, 6.914], [-5.999, -10.041, 7.063], [-6.037, -2.014, 7.124], [-2.025, -6.022, 7.122], [-5.992, -6.015, 7.138], [-1.979, -2.021, 7.14], [-8.112, -10.045, 8.313], [-3.929, -10.048, 8.414], [-8.034, -6.071, 8.53], [-4.018, -1.966, 8.536], [-8.011, -2.064, 8.612], [-3.996, -5.98, 8.612], [-8.114, -8.159, 9.837], [-8.111, -11.925, 9.849], [-3.954, -8.092, 9.913], [-11.981, -12.004, 9.919], [-4.012, -3.894, 10.07], [-8.028, -4.15, 10.07], [-6.048, -8.784, 11.101], [-6.041, -11.302, 11.11], [-10.0, -7.964, 11.427], [-5.985, -0.085, 11.435], [-1.936, -3.571, 11.476], [-5.952, -4.475, 11.471], [-10.702, -10.05, 13.071], [-6.764, -2.489, 12.96], [-2.755, -5.579, 12.93], [-6.671, -7.683, 13.455], [-2.654, -0.365, 13.461], [-1.35, -2.74, 13.851], [-5.365, -5.309, 13.845], [-9.351, -7.675, 13.99], [-5.332, -0.389, 13.998], [-5.238, -10.053, 14.132], [-4.067, -2.911, 14.671], [-8.092, -5.147, 14.667], [-8.048, -10.049, 14.838], [-3.99, -7.64, 14.842], [-8.001, -0.413, 14.852], [-1.31, -2.801, 16.584], [-5.277, -0.426, 16.691], [-5.302, -10.053, 16.81], [-9.299, -7.633, 16.682], [-5.33, -5.24, 16.574], [-8.011, -5.204, 17.457], [-3.996, -2.85, 17.463], [-7.976, -0.41, 17.563], [-7.981, -10.055, 17.576], [-3.968, -7.648, 17.552], [-2.651, -0.457, 18.308], [-10.649, -10.051, 18.326], [-6.671, -7.594, 18.273], [-2.671, -5.222, 18.23], [-6.686, -2.833, 18.261], [-7.929, -5.22, 20.213], [-3.925, -2.819, 20.214], [-7.921, -0.414, 20.291], [-7.918, -10.059, 20.291], [-3.9, -7.658, 20.275], [-6.606, -7.619, 20.989], [-2.596, -5.243, 20.958], [-6.595, -2.809, 21.0], [-2.609, -0.432, 21.041], [-10.593, -10.083, 21.054], [-1.28, -2.84, 21.832], [-5.27, -0.427, 22.019], [-5.281, -10.046, 21.854], [-9.288, -7.651, 21.895], [-5.283, -5.208, 21.877], [-6.588, -7.575, 23.699], [-2.575, -5.308, 23.68], [-6.598, -2.77, 23.732], [-2.614, -0.416, 23.778], [-10.601, -10.114, 23.773]]}, "structure_relaxed_in_r2scan": {"lattice_angstrom": [[-8.029, 0.0, 0.0], [-4.015, -12.044, 0.0], [-1.151, 1.579, 40.339]], "species": ["Pt", "Pt", "Pt", "Pt", "In", "In", "Pt", "In", "In", "In", "In", "In", "In", "In", "In", "In", "As", "As", "As", "As", "As", "As", "Al", "Al", "Al", "Al", "Al", "Al", "As", "As", "As", "As", "As", "As", "Ga", "Ga", "Ga", "Ga", "Ga", "Ga", "As", "As", "As", "As", "As", "As", "Al", "Al", "Al", "Al", "Al", "Al", "As", "As", "As", "As", "As", "As", "Ga", "Ga", "Ga", "Ga", "Ga", "Ga", "As", "As", "As", "As", "As", "As", "Al", "Al", "Al", "Al", "Al", "Al", "As", "As", "As", "As", "As", "As", "Ga", "Ga", "Ga", "Ga", "Ga", "Ga", "As", "As", "As", "As", "As", "As", "Al", "Al", "Al", "Al", "Al", "Al", "As", "As", "As", "As", "As", "As", "Ga", "Ga", "Ga", "Ga", "Ga", "Ga", "As", "As", "As", "As", "As", "As", "In", "In", "In", "In", "In", "Pt", "Pt", "Pt", "Pt", "Pt", "In", "In", "In", "In", "In", "In", "In", "In", "In", "In", "Pt", "Pt", "Pt", "Pt", "Pt", "In", "In", "In", "In", "In", "In", "In", "In", "In", "In", "Pt", "Pt", "Pt", "Pt", "Pt", "In", "In", "In", "In", "In", "In", "In", "In", "In", "In"], "cartesian_positions_angstrom": [[-4.122, -11.614, -15.716], [-8.131, -4.424, -15.726], [-4.122, -6.874, -15.629], [-8.135, -9.171, -15.621], [-2.728, -4.558, -15.197], [-6.743, -11.482, -15.16], [-4.134, -2.016, -15.298], [-6.787, -6.695, -15.083], [-10.798, -9.342, -15.07], [-6.856, -2.01, -14.983], [-8.078, -3.952, -13.064], [-0.04, -0.099, -13.059], [-8.087, -8.532, -13.025], [-4.078, -7.491, -13.026], [-4.106, -0.528, -12.901], [-4.111, -3.571, -12.912], [-6.056, -8.06, -11.384], [-10.075, -7.99, -11.386], [-2.022, -0.031, -11.341], [-2.023, -3.975, -11.334], [-10.11, -12.009, -11.332], [-6.107, -4.043, -11.329], [-6.003, -10.051, -9.95], [-10.02, -6.001, -9.949], [-10.061, -9.987, -9.948], [-6.05, -6.065, -9.944], [-6.062, -2.003, -9.938], [-1.981, -2.002, -9.894], [-4.019, -6.032, -8.548], [-8.032, -10.021, -8.549], [-4.032, -2.005, -8.537], [-4.017, -10.042, -8.511], [-8.035, -6.015, -8.508], [-8.024, -2.005, -8.472], [-8.037, -12.038, -7.117], [-4.023, -4.017, -7.116], [-4.016, -8.024, -7.1], [-8.03, -8.033, -7.098], [-12.042, -12.037, -7.073], [-8.028, -4.018, -7.072], [-10.038, -8.03, -5.675], [-2.02, -4.017, -5.675], [-6.022, -8.028, -5.675], [-6.015, -4.018, -5.668], [-10.029, -12.04, -5.668], [-6.034, -12.04, -5.676], [-10.037, -10.037, -4.256], [-2.007, -6.022, -4.256], [-6.022, -10.037, -4.256], [-6.022, -6.022, -4.256], [-6.022, -2.007, -4.256], [-2.007, -2.007, -4.256], [-8.029, -10.037, -2.844], [-8.029, -6.022, -2.844], [-4.015, -10.037, -2.844], [-4.015, -6.022, -2.844], [-4.015, -2.007, -2.844], [-8.029, -2.007, -2.844], [-8.029, -8.029, -1.422], [-8.029, -4.015, -1.422], [-4.015, -8.029, -1.422], [-4.015, -4.015, -1.422], [-8.029, -12.044, -1.422], [0.0, 0.0, -1.422], [-10.037, -8.029, 0.0], [-2.007, -4.015, 0.0], [-6.022, -8.029, 0.0], [-6.022, -4.015, 0.0], [-10.037, -12.044, 0.0], [-6.022, -12.044, 0.0], [-10.037, -10.037, 1.411], [-2.007, -6.022, 1.411], [-6.022, -10.037, 1.411], [-6.022, -6.022, 1.411], [-6.022, -2.007, 1.411], [-2.007, -2.007, 1.411], [-8.029, -10.037, 2.822], [-8.029, -6.022, 2.822], [-4.015, -10.037, 2.822], [-4.015, -6.022, 2.822], [-4.015, -2.007, 2.822], [-8.029, -2.007, 2.822], [-8.029, -8.029, 4.245], [-8.029, -4.015, 4.245], [-4.015, -8.029, 4.245], [-4.015, -4.015, 4.245], [-8.029, -12.044, 4.245], [0.0, 0.0, 4.245], [-10.045, -7.984, 5.63], [-2.008, -4.02, 5.69], [-6.012, -8.01, 5.676], [-6.022, -4.017, 5.69], [-10.046, -12.097, 5.628], [-6.012, -12.071, 5.675], [-10.072, -10.042, 6.912], [-6.0, -10.042, 7.054], [-6.043, -2.011, 7.122], [-2.029, -6.027, 7.122], [-5.994, -6.014, 7.135], [-1.982, -2.024, 7.135], [-8.116, -10.045, 8.292], [-3.937, -10.047, 8.405], [-8.034, -6.069, 8.518], [-4.02, -1.973, 8.522], [-8.016, -2.067, 8.603], [-4.001, -5.979, 8.605], [-8.104, -8.159, 9.815], [-8.097, -11.928, 9.822], [-3.962, -8.09, 9.909], [-11.987, -12.005, 9.911], [-3.995, -3.894, 10.059], [-8.009, -4.151, 10.058], [-6.064, -8.78, 11.078], [-6.056, -11.311, 11.085], [-10.005, -7.988, 11.399], [-5.987, -0.048, 11.406], [-1.932, -3.593, 11.45], [-5.949, -4.451, 11.452], [-10.672, -10.048, 13.123], [-6.763, -2.474, 12.958], [-2.736, -5.582, 12.944], [-6.634, -7.718, 13.464], [-2.616, -0.34, 13.472], [-1.357, -2.752, 13.844], [-5.364, -5.313, 13.833], [-9.325, -7.678, 13.969], [-5.312, -0.386, 13.975], [-5.208, -10.047, 14.222], [-4.067, -2.897, 14.684], [-8.089, -5.165, 14.686], [-8.043, -10.054, 14.873], [-3.977, -7.616, 14.859], [-7.99, -0.43, 14.87], [-1.291, -2.824, 16.59], [-5.268, -0.44, 16.699], [-5.296, -10.054, 16.882], [-9.278, -7.637, 16.692], [-5.307, -5.238, 16.575], [-7.972, -5.2, 17.464], [-3.97, -2.858, 17.48], [-7.965, -0.41, 17.563], [-7.974, -10.064, 17.597], [-3.94, -7.65, 17.55], [-2.637, -0.476, 18.311], [-10.64, -10.057, 18.333], [-6.658, -7.585, 18.276], [-2.649, -5.231, 18.232], [-6.673, -2.831, 18.265], [-7.947, -5.202, 20.233], [-3.945, -2.82, 20.244], [-7.96, -0.404, 20.312], [-7.95, -10.05, 20.322], [-3.922, -7.644, 20.285], [-6.614, -7.597, 21.007], [-2.599, -5.243, 20.976], [-6.605, -2.775, 21.025], [-2.642, -0.42, 21.057], [-10.627, -10.079, 21.078], [-1.279, -2.835, 21.859], [-5.279, -0.424, 22.039], [-5.289, -10.043, 21.877], [-9.29, -7.657, 21.907], [-5.276, -5.197, 21.894], [-6.61, -7.575, 23.707], [-2.594, -5.291, 23.691], [-6.627, -2.753, 23.736], [-2.637, -0.404, 23.785], [-10.63, -10.103, 23.78]]}}], "notes_on_the_results": {"notes": ["in cell 1 the two interfaces together are rich in the semiconductor's anions, as the search could choose among a face's endings and add atoms; a real contact with fewer to draw on could have another barrier", "the search could add or remove atoms at the chemical potentials given, as if from a reservoir, and the interface energy includes what that gained; had the two crystals been their only source, with pure elements left over or the alloy's proportions shifted, the same cells would give 1.29 J/m², or less if those elements reacted in turn", "along (001) this ordered alloy is a stack of pure planes, and the search tried only three of each face's four endings, so which parent compound's layer meets the contact, and a surplus of up to a plane, may come from that limit or from only a slight preference"]}, "run_times": ["structure search with the learned potential PET-MAD, 2 runs (139 to 168 atoms): 464 to 495 s each on 16 vCPUs (Intel Xeon).", "r²SCAN relaxation of a contact's cell in our DFT code (168 atoms): 136 s on 32 vCPUs (AMD EPYC).", "r²SCAN single point of a contact's cell in our DFT code (168 atoms): 91 s on 32 vCPUs (AMD EPYC).", "r²SCAN single point of the bulk semiconductor in our DFT code (4 atoms): 11 s on 16 vCPUs (Intel Xeon).", "r²SCAN single points of the bulk references in our DFT code, 4 runs (1 to 4 atoms): 5 to 16 s each on 8 vCPUs (AMD EPYC, Intel Xeon).", "r²SCAN single points of the bulk references in our DFT code, 3 runs (1 to 4 atoms): 4 to 7 s each on 16 vCPUs (AMD EPYC)."]}